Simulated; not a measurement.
{"formula": "NaZn4As3", "space_group": "R-3m", "property": "Seebeck coefficient against doping and temperature", "of": {"carriers": "holes"}, "method": {"name": "Boltzmann equation at a constant relaxation time, on r²SCAN's bands with spin–orbit coupling", "program": "The DFT code and BoltzTraP2 26.3.1", "known_error": "In our tests on 18 doped crystals with gaps under 1 eV in r²SCAN, it missed 76 measured coefficients by 24 μV/K in the median, and nine in ten by under 100. Our checks add no k-points between the lines that a note describes, so a value can occasionally be off by several times what they show, above all where many bands cross near an edge, as in a supercell."}, "notes": ["Each mass is that of one parabolic band with as many holes and the same conductivity or Seebeck coefficient. Those are of the holes alone, and count the undoped crystal's own among them.", "The values without an axis are for grains of all orientations side by side.", "While one sign of carrier conducts, the coefficient depends on how the relaxation time changes with energy, and not on its length. The second set of values has scattering in proportion to the density of states, which in doped crystals missed measurements by more, nearly always falling short, and sometimes had the wrong sign.", "Doping only moves the Fermi level in the static crystal's bands, which is crude at 10²¹ per cm³. Phonon drag and polarons are left out, and whether the crystal can be so doped or so heated isn't calculated."], "caution": "Some of these results are doubtful; see the notes after them.", "values": {"net_doping_per_cm3": [1e+18, 1e+19, 1e+20, 1e+21], "seebeck_coefficient_microvolt_per_K": {"300 K": [356, 186, 90, 22], "600 K": [-131, 214, 164, 54], "900 K": [-170, -81, 188, 87]}, "seebeck_coefficient_with_scattering_by_density_of_states_microvolt_per_K": {"300 K": [270, 93, 29, -4], "600 K": [112, 177, 78, 6], "900 K": [-14, 45, 113, 24]}, "seebeck_coefficient_by_axis_microvolt_per_K": {"a": {"300 K": [354, 184, 91, 21], "600 K": [-99, 226, 166, 50], "900 K": [-153, -60, 192, 81]}, "c": {"300 K": [383, 214, 82, 49], "600 K": [-333, 70, 140, 122], "900 K": [-281, -236, 136, 168]}}, "conductivity_over_relaxation_time_1e18_per_ohm_m_s": {"300 K": [0.084, 0.71, 4.5, 37], "600 K": [0.39, 0.62, 4.4, 36], "900 K": [2.0, 1.9, 4.4, 35]}, "conductivity_over_relaxation_time_by_axis_1e18_per_ohm_m_s": {"a": {"300 K": [0.12, 1.0, 6.2, 53], "600 K": [0.51, 0.85, 6.1, 51], "900 K": [2.6, 2.5, 6.2, 49]}, "c": {"300 K": [0.014, 0.13, 0.99, 4.4], "600 K": [0.16, 0.14, 0.85, 5.5], "900 K": [0.81, 0.67, 0.84, 6.9]}}, "undoped_seebeck_coefficient_microvolt_per_K": {"300 K": -173, "600 K": -200, "900 K": -179}, "undoped_seebeck_coefficient_with_scattering_by_density_of_states_microvolt_per_K": {"300 K": 363, "600 K": 71, "900 K": -22}, "undoped_seebeck_coefficient_by_axis_microvolt_per_K": {"a": {"300 K": -104, "600 K": -171, "900 K": -162}, "c": {"300 K": -568, "600 K": -366, "900 K": -285}}, "undoped_conductivity_over_relaxation_time_1e18_per_ohm_m_s": {"300 K": 0.0074, "600 K": 0.41, "900 K": 2.1}, "undoped_conductivity_over_relaxation_time_by_axis_1e18_per_ohm_m_s": {"a": {"300 K": 0.0095, "600 K": 0.53, "900 K": 2.7}, "c": {"300 K": 0.0033, "600 K": 0.19, "900 K": 0.83}}, "undoped_carriers_of_each_sign_per_cm3": {"300 K": 3.8e+16, "600 K": 2.6e+18, "900 K": 1.4e+19}, "fermi_level_below_the_valence_band_top_eV": {"300 K": [-0.04, 0.03, 0.13, 0.44], "600 K": [-0.11, -0.04, 0.11, 0.43], "900 K": [-0.1, -0.08, 0.07, 0.41]}, "conductivity_mass_in_electron_masses": {"300 K": [0.34, 0.4, 0.63, 0.77], "600 K": [0.52, 0.54, 0.65, 0.79], "900 K": [0.63, 0.63, 0.68, 0.81]}, "seebeck_mass_in_electron_masses": {"300 K": [0.35, 0.39, 0.69, 0.74], "600 K": [0.56, 0.58, 0.76, 0.91], "900 K": [0.73, 0.74, 0.81, 1.0]}, "highest_power_factor_over_relaxation_time_1e10_W_per_m_K2_s": {"300 K": 4.6, "600 K": 14, "900 K": 26}, "doping_at_that_power_factor_per_cm3": {"300 K": 3e+20, "600 K": 3e+20, "900 K": 1e+21}, "seebeck_coefficient_at_that_power_factor_microvolt_per_K": {"300 K": 60, "600 K": 108, "900 K": 87}, "with_a_coefficient_of_at_least_100_microvolt_per_K": {"highest_power_factor_over_relaxation_time_1e10_W_per_m_K2_s": {"300 K": 3.3, "900 K": 26}, "doping_at_that_power_factor_per_cm3": {"300 K": 7e+19, "900 K": 5e+20}, "seebeck_coefficient_at_that_power_factor_microvolt_per_K": {"300 K": 101, "900 K": 117}}, "gap_of_these_bands_eV": 0.31}, "structure": {"cell": {"a": 4.134, "c": 32.785}, "sites": [["Na", "3a", 0, 0, 0], ["Zn", "6c", 0, 0, 0.1992], ["Zn", "6c", 0, 0, 0.4084], ["As", "3b", 0, 0, 0.5], ["As", "6c", 0, 0, 0.2737]], "relaxed_in": "r²SCAN", "starting_structure": "a measured one from the Crystallography Open Database"}, "ground_state": {"method": "r²SCAN", "program": "dft", "energy_above_hull_meV_per_atom": 0, "magnetic_order": "none"}, "notes_on_the_results": {"notes": ["The undoped crystal's own electrons and holes change the coefficient by 10 μV/K or more up to 10¹⁹ per cm³ at 600 K and up to 10²⁰ at 900 K, and the second set's often at heavier doping and lower temperature too. Those values, of which some even have their sign reversed, hang on the gap, and on giving electrons and holes the same relaxation time. r²SCAN usually makes a gap too narrow. HSE06 gives these bands a gap of 0.66 eV.", "The bands have a gap of 0.31 eV, against a gap of 0.40 eV without spin–orbit coupling.", "Within 0.3 eV of their top, the valence bands have maxima at Γ (one valley) and at Γ (one valley, 0.15 eV lower).", "The sums count the calculated bands' states within 1.2 eV of the band edges, with BoltzTraP2's limit on the Fermi function's argument (fd._FD_XMAX) set to 60. For the second set, our script finds the mean squared velocity at each energy in bins of 0.005 meV, on up to eight randomly shifted k-meshes.", "BoltzTraP2 interpolated the bands from 1,859 k-points that symmetry leaves distinct, and misses further points near the edges by about 1 meV. The crystal's lattice planes lie up to 10.9 Å apart, so each k-point near a band edge was put on a line of 16 across the zone, at right angles to those planes. As a check, the sums were repeated with lines of half as many, and with a Fourier series that is smoother from one line to the next, each time with other random shifts. That changes the given tables of Seebeck coefficients and conductivities by 4% or less, with a coefficient's size taken as at least 86 μV/K and at most 500.", "The undoped values hang on the gap, and the coefficient above all on the assumption that electrons and holes have the same relaxation time. At 300 and 600 K the two sets disagree even in its sign, so the bands alone don't settle it. At 300 K they hold only for a perfect crystal, since a real one's defects can outnumber so few carriers.", "The highest power factor is sought among the dopings of 10¹⁷ to 10²¹ per cm³ that give the coefficient the carriers' own sign, and leave the Fermi level within 0.5 eV of the gap. At 900 K it is still rising at one of those limits. At 300 and 900 K its coefficient is under 100 μV/K in size, so the carriers' own conduction of heat would leave a poor thermoelectric.", "The remaining notes are on the crystal's structure and ground state.", "In r²SCAN, a gap as narrow as this crystal's is often half the real one, or less."]}, "run_times": {"this_property": ["r²SCAN+SOC single point with band energies, 4 runs (8 atoms, 121 k-points): from 9 s (bands at 42 k-points) to 29 s (bands at 236 k-points) on 16 vCPUs (AMD EPYC), summing to 72 s.", "r²SCAN+SOC single point with band energies, 6 runs (8 atoms, 121 k-points): from 85 s (bands at 235 k-points) to 4.0 min (bands at 234 k-points) on 4 vCPUs (Intel Xeon), summing to 17 min.", "BoltzTraP2, band interpolation and Boltzmann transport, 3 runs (8 atoms, 9 bands): from 52 s to 85 s (both of those: 1,859 irreducible k-points) on 4 vCPUs (AMD EPYC), summing to 3.4 min.", "BoltzTraP2, band interpolation and search for valleys (8 atoms, 9 bands, 459 irreducible k-points): 19 s on 4 vCPUs (Intel Xeon).", "Together these used 1.7 vCPU-hours."]}}